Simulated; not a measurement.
{"formula": "ScAl3", "space_group": "Pm-3m", "property": "the formation energy and the cohesive energy", "method": {"name": "the RPA on formation and cohesion, starting from the crystal as relaxed in r²SCAN", "program": "VASP 6.6.1", "as_run": ["VASP calculated the energy by the RPA, with exact exchange, on r²SCAN's orbitals, for the structure that r²SCAN relaxed, and moved no atom."], "by_quantity": ["formation energy, cohesive energy: RPA"], "in_general": "Exact exchange plus correlation in the random-phase approximation (RPA), on r²SCAN's orbitals, for the relaxed crystal, its elements and most free atoms, without vibrations. It takes metals and magnets. In our tests it missed 41 measured formation enthalpies by 0.05 eV per atom on average, and r²SCAN by 0.07. Twelve light insulators' cohesive energies were 0.1 to 0.4 eV per atom below the measurements in Goldzak et al. (2022). VASP gives the exchange and correlation energies. In a second check, our DFT code repeats them for the crystal and most elements, but no free atom. Our own scripts combine and extrapolate runs with several cutoffs, k-meshes, boxes and frozen cores.", "caveats": ["The error is judged from the changes with the k-mesh and from tests against a second program. The cohesive energy's error also has an allowance for the free atoms, which is largest, and partly a guess, for an open d shell. Both errors leave out the RPA's own error.", "The RPA's orbitals, r²SCAN's and not PBEsol's, were chosen here partly because they matched measured energies and volumes slightly better, in tests that may have included this crystal."]}, "notes": ["VASP calculated the energy by the RPA, with exact exchange, on r²SCAN's orbitals, for the structure that r²SCAN relaxed, and moved no atom.", "The error is judged from the changes with the k-mesh and from tests against a second program. The cohesive energy's error also has an allowance for the free atoms, which is largest, and partly a guess, for an open d shell. Both errors leave out the RPA's own error. Between two forms of one formula the elements cancel, which usually leaves an error of 0.01 to 0.025 eV per atom. The calculations went as far as 125 k-points for ScAl₃."], "values": {"formation_energy_by_the_RPA_in_eV_per_atom": -0.47, "cohesive_energy_by_the_RPA_in_eV_per_atom": 3.87}, "structure": {"cell": {"a": 4.086}, "sites": [["Sc", "1a", 0, 0, 0], ["Al", "3c", 0, 0.5, 0.5]], "relaxed_in": "r²SCAN", "starting_structure": "a calculated one from the Materials Project"}, "notes_on_the_results": {"notes": ["Formation energy by the RPA: −0.47 ± 0.03 eV per atom, from hcp Sc (space group P6_3/mmc) and fcc Al (space group Fm-3m), whose energies were found beforehand. Solid Sc and Al are as r²SCAN+rVV10 relaxed them.", "r²SCAN itself gives a formation energy of −0.481 eV per atom. From the RPA's forms of the elements, without the false moments that it gives metallic Sc, it would give about −0.49.", "Cohesive energy by the RPA: 3.87 ± 0.08 eV per atom, from free atoms, without zero-point motion. For comparison, it gives 3.9 ± 0.3 for hcp Sc and 3.22 for fcc Al, in eV per atom.", "r²SCAN itself gives a cohesive energy of 4.18 eV per atom."], "on_the_method": {"uncertainty_of_the_calculation": {"formation energy": "0.03 eV per atom", "cohesive energy": "0.08 eV per atom"}}}, "run_times": {"this_calculation": ["Choice of k-meshes: 2 s on 4 vCPUs (AMD EPYC).", "VASP, r²SCAN ground state (4 atoms, 18×18×18 k-mesh): 68 s on 16 vCPUs (Intel Xeon).", "VASP, RPA@r²SCAN total energy with its ground state (4 atoms, 3×3×3 k-mesh, 460 eV cutoff, all bands, 307 eV response cutoff): 5.2 min on 16 vCPUs (Intel Xeon).", "VASP, EXX@r²SCAN energy with its ground state, 2 runs (4 atoms, 3×3×3 k-mesh): 17 to 57 s each on 16 vCPUs.", "VASP, RPA@r²SCAN total energy at reduced cutoffs with its ground state, 3 runs (4 atoms, 380 eV cutoff, bands to 211 eV, 144 eV response cutoff): from 36 s (3×3×3 k-mesh) to 2.6 min (4×4×4 k-mesh) on 16 vCPUs (AMD EPYC), summing to 5.7 min.", "Together these used 3.5 vCPU-hours."]}}